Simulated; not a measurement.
{"formula": "Cr2ZrSe4", "space_group": "C2/m", "property": "magnetocrystalline anisotropy and orbital moments", "method": {"name": "r²SCAN with spin–orbit coupling, in the projected form, by second variation, summed by tetrahedra", "program": "dft", "known_error": "On 20 ferromagnetic metals in our tests, given their measured structures and orders, it had the measured easy direction for 16 and the anisotropy constant within a factor of two for 10, but another order can reverse its sign. r²SCAN has no unique form for spins that can tilt. On 60 random magnets with small cells, in the DFT code but with smearing, older PAW data and coarser k-meshes, the spin–orbit part in its multicollinear form, which we trust less, differed from the projected form's by a median of 21%, and had the other sign for 6. In the projected form, second variation came within 10% of self-consistent runs for 56 of the 58 of those that had both."}, "notes": ["The anisotropy is for 0 K, and includes the dipolar energy. We haven't tested the orbital moments against measurements.", "An element's sites are numbered as they come in the structure.", "The remaining notes are on the crystal's structure and ground state.", "Without a U, r²SCAN can turn an insulating sulfide or selenide with moments into a metal, as r²SCAN did GaV₄S₈ in our tests, though most such metals had no gap in HSE06 either.", "r²SCAN can give a metal moments that are too large, or that the real one lacks, and can choose the wrong order.", "r²SCAN puts the magnetic metals Cr, Fe and Co too low in energy beside many of their compounds, so this crystal's energy above the hull may be too high."], "caution": "Some of these results are doubtful; see the notes after them.", "structure": {"cell": {"a": 14.071, "b": 3.705, "c": 6.573, "beta": 118.25}, "sites": [["Cr", "4i", 0.2599, 0, 0.2417], ["Zr", "2a", 0, 0, 0], ["Se", "4i", 0.1293, 0, 0.8034], ["Se", "4i", 0.3635, 0, 0.6983]], "relaxed_in": "r²SCAN", "starting_structure": "a calculated one from the Open Quantum Materials Database"}, "values": {"anisotropy_constant_MJ_per_m3": 0.012, "anisotropy_energy_meV_per_magnetic_atom": 0.0054, "easy_axis": "[1 0 −0.38]", "hard_axis": "[0.28 0 1]", "direction_is_clear_of_the_k_point_error": false, "spin_magnetisation_T": 0.58, "orbital_moments_μB": {"spins along [1 0 −0.38]": {"Zr": -0.021, "Se1": 0.009, "Se2": 0.003}, "spins along b": {"Zr": -0.014, "Se1": 0.006, "Se2": 0.005}}}, "ground_state": {"method": "r²SCAN", "program": "dft", "energy_above_hull_meV_per_atom": 42, "magnetic_order": "ferromagnetic"}, "notes_on_the_results": {"notes": ["Spin–orbit coupling is added to the collinear state by second variation. In r²SCAN the spin moments within atomic spheres are Cr 3.30, Zr 0.35, Se1 −0.12, Se2 −0.07 μB. The magnetic atoms are taken to be those of Cr.", "The easiest direction comes out as [1 0 −0.38]. Spins along b cost 0.0054 meV per magnetic atom more, and along [0.28 0 1], the hardest, 0.0200. The barrier between the first two is K = 0.0115 MJ/m³, to within about 0.0132 from the k-points and how they are summed. K is too near its error, so which direction is easier isn't settled.", "In meV per magnetic atom, the energy along b less that along [1 0 −0.38] is made of +0.0355 from spin–orbit coupling in second variation with smearing, −0.0007 from removing the smearing and −0.0293 from the dipolar fields between the atoms (without a sample's shape). Half the change in each element's spin–orbit energy is Cr +0.0173, Zr +0.0091, Se +0.0091. That splits what two elements cause together equally between them, and would add up to the first part if second order were exact.", "Orbital moments are means over a site's atoms, projected on orthogonalised (Löwdin) atomic orbitals, in second variation, and positive where parallel to the atom's spin.", "The anisotropy field 2|K|/M would be 0.050 T and the hardness 0.21, but no field, magnetic hardness or energy product is given as a value, since K's sign isn't settled.", "The dipolar part is summed over the spin density of the run without spin–orbit coupling. It leaves out each atom's field on itself, taking an atom to be all the points that lie nearest to it. With touching spheres as the atoms, it would be −0.0294 meV per magnetic atom, in place of −0.0293.", "In its projected form, r²SCAN sees the spin density only along the direction that is being tested, so a tilt of the spins away from that direction has no exchange field.", "The finest k-mesh has 2,400 points. The directions' energies are summed on it by tetrahedra, which have no smearing but converge more slowly with the k-mesh. The density, the spin and orbital moments and the elements' shares have a Gaussian smearing of 0.1 eV. The PAW data and the cutoff, of 528 eV, are the defaults of the DFT code."]}, "run_times": {"this_property": ["r²SCAN single point (7 atoms, 300 k-points, spin-polarised): 31 s on 4 vCPUs (Intel Xeon).", "NumPy and SciPy, dipolar sum over the spin density: 4 s on 4 vCPUs (Intel Xeon).", "r²SCAN single point with force-theorem magnetic anisotropy, continued from the converged state (7 atoms, 300 k-points, 2,400-point k-mesh for the non-self-consistent bands, spin-polarised): 5.4 min on 4 vCPUs (Intel Xeon).", "Together these used 24 vCPU-minutes."]}}